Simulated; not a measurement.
{"formula": "Sr2CuO2Br", "space_group": "R-3m", "property": "point defect", "of": {"defect": "Mg on Cu's site"}, "method": {"name": "HSE06 supercell at one k-point, with the atoms held where r²SCAN left them after a search in PBEsol, and corrected for its size", "program": "VASP 6.6.1, with our DFT code for the band gap and the permittivities, and pydefect 0.10.1 for the correction"}, "notes": ["Charges from +1 to −1 were calculated, in a supercell of 48 atoms whose images lie 10.7 Å apart. There, at one mean-value k-point, away from Γ, VASP relaxed nine defect structures with PBEsol, and then, with r²SCAN, the best at each charge that the defect held. A relaxation stops, often at its first step in the second functional, once it is predicted to gain under 4 meV more in the first or 8 meV in the second, and that gain is counted. One that runs out of steps may have up to 50 meV left. The size correction (after Kumagai and Oba) uses a static permittivity of 7.4.", "Only the nearest neighbours are listed, so longer bonds may be left out.", "The remaining notes are on the crystal's structure and ground state.", "r²SCAN puts Cu's and Ag's filled d levels too high, so such a compound's gap is typically 0.8 to 1.5 eV too narrow, and can close."], "caution": "Some of these results are doubtful; see the notes after them.", "structure": {"cell": {"a": 4.043, "c": 28.322}, "sites": [["Sr", "6c", 0, 0, 0.2475], ["Cu", "3a", 0, 0, 0], ["O", "6c", 0, 0, 0.0633], ["Br", "3b", 0, 0, 0.5]], "relaxed_in": "r²SCAN", "starting_structure": "a measured one from the Crystallography Open Database"}, "values": {"host_band_gap_eV": 4.18, "stable_charges": [1, 0, -1], "transition_levels": [{"charges": "+1/0", "above_valence_band_eV": 2.74, "below_conduction_band_eV": 1.44}, {"charges": "0/-1", "above_valence_band_eV": 3.7, "below_conduction_band_eV": 0.48}]}, "ground_state": {"method": "r²SCAN", "program": "our DFT code", "energy_above_hull_meV_per_atom": 0, "magnetic_order": "none"}, "notes_on_the_results": {"notes": ["VASP then ran HSE06 on four of the defect's structures and on the perfect cell, with the atoms held. Those are the states that were stable in r²SCAN or might become so, and the hybrid hasn't tested any other charge. The valence-band top is the perfect cell's highest level, moved by r²SCAN's step from its k-point to the true top, and the gap of 4.2 eV is HSE06's by our DFT code.", "As the Fermi level rises through the gap, the defect's charge goes from +1 to 0, then −1. (+1/0) lies 2.74 eV above the valence-band top and 1.44 eV below the conduction-band bottom. (0/−1) lies 3.70 eV above the valence-band top and 0.48 eV below the conduction-band bottom.", "Counting from the valence-band top, the study from r²SCAN's energies, in the same gap, has (+1/0) at 2.35 eV; (0/−1) unsettled at 4.15 eV. That study's energy at a charge of 0 isn't plain r²SCAN's, whose self-interaction tends to spread a carrier. The trapped electron's energy is taken from its orbital, as calculated in the same structure without that carrier. Not all of that study's levels are settled.", "At a charge of +1, it has 2 O at 1.87 Å, where Cu had 2 O at 1.79 Å, and lies 0.8 Å off the site. At a charge of 0, with one unpaired electron and 63% of the atoms' spin on two Cu, one Mg and two O, it has 2 O at 1.88 Å, where Cu had 2 O at 1.79 Å, and lies 0.5 Å off the site. At a charge of −1, it has 2 O at 1.92 Å, where Cu had 2 O at 1.79 Å, and lies 0.5 Å off the site.", "With self-interaction taken out, the study in r²SCAN traps an electron 1.84 eV from the conduction-band bottom, at a charge of 0. Methods can differ by half an eV or more on such a carrier, even on one structure.", "HSE06 often makes so wide a gap too narrow, by a few tenths of an eV or, in the widest, by over 2 eV, so levels may lie further from one edge or both than is given, and one just inside the true gap may be missed."], "on_the_method": {"known_error": "Twenty donors' levels were 0.13 eV from measured ones on average, but the eight deeper than 0.1 eV were 0.3 off and the worst 1.2."}}, "run_times": {"this_property": ["Our DFT code, r²SCAN single point (6 atoms, 100 k-points): 4 s on 4 vCPUs (AMD EPYC).", "Our DFT code, HSE06 single point with band energies (6 atoms, 100 k-points, bands at 1 k-point): 21 s on 16 vCPUs (AMD EPYC).", "Our DFT code, r²SCAN single point with band energies (6 atoms, 144 k-points, bands at 4 k-points): 4 s on 4 vCPUs (AMD EPYC).", "Our DFT code, r²SCAN DFPT Γ-point phonons, permittivity and Born charges with their ground state (6 atoms, 121 k-points, further k-points of its own for the field's response): 15 s on 16 vCPUs (AMD EPYC).", "pydefect, finite-size charge corrections, 19 runs: 2 to 3 s each on 4 vCPUs, summing to 48 s.", "Its runs, timed or not, include those on the perfect crystal, and the semilocal search for the defect's structures."]}}